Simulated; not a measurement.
{"formula": "ZrC", "space_group": "Fm-3m", "property": "relaxed structure and ground state", "method": {"name": "r²SCAN-L", "program": "VASP 6.6.1", "in_general": "The crystal is relaxed with density functional theory in VASP, a plane-wave PAW code, using r²SCAN-L, a meta-GGA functional that takes the density's Laplacian in place of the orbitals' kinetic energy, with spin. DFT starts from a learned potential's guess (PET-MAD or PET-OMat) where that lies near the starting structure, and from the starting structure too where the guess goes far. A few collinear magnetic orders are tried wherever a moment survives, and the relaxation keeps the starting symmetry unless such an order lowers it. All this is at 0 K, for perfectly ordered crystals, without zero-point energy, spin–orbit coupling, a Hubbard U or long-range dispersion forces. VASP gives the energies, forces and stresses, and our own optimiser moves the atoms and the cell, with the stress corrected for the finite cutoff. With moments it converges badly in VASP at these settings. In our tests on 16 small magnets a tenth of its runs failed, and only four crystals had a result after four or more hours on 16 CPUs. Four elements that it doesn't take here converged in it to energies that seem too low by over 0.1 eV per atom, and a compound could do the same.", "caveats": ["In our tests this functional took one or more elements, which it isn't run on, to energies that seem too low by over 0.1 eV per atom. A compound could do the same."]}, "structure": {"cell": {"a": 4.708}, "sites": [["Zr", "4a", 0, 0, 0], ["C", "4b", 0.5, 0.5, 0.5]], "relaxed_in": "r²SCAN-L", "starting_structure": "a measured one from the Crystallography Open Database", "before_relaxation": {"space_group": "Fm-3m", "cell": {"a": 4.7}, "sites": [["Zr", "4a", 0, 0, 0], ["C", "4b", 0.5, 0.5, 0.5]]}}, "values": {"volume_Å3_per_atom": 13.04, "density_g_per_cm3": 6.57, "formation_energy_eV_per_atom": -0.97, "band_gap_eV": 0.0, "magnetic_order": "none"}, "measured": ["Measured at 298 K: a = 4.700 Å (Journal of Solid State Chemistry, 2012; COD 1562921). The relaxed volume is 0.5% larger."], "notes_on_the_results": {"notes": ["Relaxed ZrC: space group Fm-3m, 2 atoms in the primitive cell, 13.04 Å³ per atom, 6.57 g/cm³", "Neighbours: Zr has 6 C at 2.35 Å and 12 Zr at 3.33 Å [ZrC₆ octahedron]. C has 6 Zr at 2.35 Å.", "Formation energy: −0.970 eV per atom, from hcp Zr (space group P6_3/mmc) and graphite (space group P6_3/mmc).", "Magnetism: no moments. No lower state came from starting with parallel spins.", "Band gap (r²SCAN-L): none, so it is a metal. Its electrons could fill whole bands, but these overlap the next by at least 1.26 eV. The density of states at the Fermi level, averaged over about 0.1 eV, is 0.14 per eV per atom."]}, "run_times": {"this_calculation": ["VASP, r²SCAN-L single point, 3 runs (2 atoms, light settings): from 18 s (12×12×12 k-mesh) to 25 s (12×12×12 k-mesh, spin-polarised) on 4 vCPUs (Intel Xeon), summing to 63 s.", "The learned potential PET-OMat, finite-difference Hessian to precondition DFT's relaxation, 2 runs (2 atoms): 7 to 10 s each on 4 vCPUs.", "VASP, r²SCAN-L relaxation, 2 runs (2 atoms, 3 steps): 51 s (12×12×12 k-mesh) and 79 s (16×16×16 k-mesh) on 4 vCPUs (Intel Xeon).", "VASP, r²SCAN-L single point with band energies (2 atoms, 12×12×12 k-mesh, bands at 145 k-points): 34 s on 4 vCPUs (Intel Xeon).", "Together these used 16 vCPU-minutes."]}}